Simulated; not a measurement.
{"film": "amorphous HfO₂", "guest": "Cr", "method": "Plane-wave PAW DFT in our DFT code, at Γ, in fixed periodic cells with one added atom of the guest. Many starts were proposed by a learned potential, and r²SCAN found every structure here, with a cutoff of 330 eV, coarse grids and a held total spin. Energies are single points at those structures, with a free spin and the program's search for lower electronic states, in r²SCAN, r²SCAN+rVV10 and PBEsol at 570 eV, and in HSE06 and DD-PBE0 at 510 eV. (The cutoffs are smooth, and the program's warnings quote their upper ends, 10% higher.) Another method may prefer another site, spin or path than r²SCAN's. DD-PBE0 is PBE0 with 1/ε∞ of exact exchange, here 0.23. A full shell with a wide gap was tested for a magnetic state only in r²SCAN. There is no spin–orbit coupling, and no thermal or zero-point term. A cell's highest filled and lowest empty Kohn–Sham levels are given where they lie at the guest, shifted for its images, which can put them outside the gap.", "cells": "The film is modelled by 6 periodic cells, with no surface, which were chosen from 12 for a low energy and a wide gap. First the learned potential PET-MAD-S 1.6 quenched them from the melt at a median rate of about 70 K/ps, with springs to keep hot anions from pairing. r²SCAN, in an earlier build of our DFT code, then aged each by keeping whichever of over 100 local disturbances lowered it, and r²SCAN+rVV10 relaxed it to zero stress. This record uses 4 of them.", "check_against_measurements": "We found no measured energy of solution or charge level to check these against. Ten ions' bonds in silica, two silicate glasses and As₂Se₃ were a mean of 3.7% from those in X-ray absorption, and mostly too long, which missed our mark of 3%. The measured ions have compensating charges nearby, which these lack, and six are in a glass of another composition.", "known_errors": "Cells scatter by a median 0.14 eV, and in 10 trials another seed's first search moved the stablest energy by a mean of 0.15 eV (each about 6% of a typical one), and at worst by 0.65 eV. In cells four times as large, 9 energies at charge +1 moved by a mean of 0.02 eV (about 1%), 16 at +2 by 0.10 eV (2%), and 10 at higher charges by 0.25 eV (5%), and at worst by 0.53 eV. About a tenth of charged sites have a potential that is centred away from the guest, and can be further off. VASP's r²SCAN, at the same structures, differed from 21 energies of solution by a mean of 0.04 eV (1.5%). A search twice as hard found a site over 0.1 eV lower for 16 of 81 charges, and ended that much higher for 3. Real films have rarer and deeper sites, and other defects, than a few small cells do, and their density may differ.", "film_alone": {"atoms_in_a_cell": {"Hf": 36, "O": 72}, "density_g_per_cm3": 9.71, "r²SCAN_permittivity_at_Γ_as_a_median_of_three_cells": {"static": 19.0, "optical": 4.43}, "gap_at_Γ_eV": {"r²SCAN": 4.46, "r²SCAN+rVV10": 4.43, "PBEsol": 3.91, "HSE06": 5.57, "DD-PBE0": 6.14}}, "definitions": "An energy of solution is that of moving one atom from its own crystal (antiferromagnetic bcc Cr, relaxed in each semilocal method on a dense mesh), or from the vacuum, to the lowest site found in a cell. Any electrons go to or from the middle of that method's gap. A real contact sets another Fermi level, and each eV higher adds the charge × 1 eV, so a negative energy needn't mean that the metal dissolves. A charge is the whole cell's, and needn't be the guest's oxidation state. Its images are corrected by Kumagai and Oba's scheme. Charges from 0 to +4 were tried. A learned potential relaxed over 100 starts in a cell, in its voids and its bonds, and at each charge r²SCAN relaxed the lowest few and some others. In cell 1 r²SCAN also started from low sites found there for Co, Ru and Ti. In cell 3 r²SCAN also started from low sites found there for Ga, Fe and Au. In cell 4 r²SCAN also started from low sites found there for Nb, In and Mg. The guest replaces no atom, so a slow reaction with the film could end lower. A charge has values only if r²SCAN leaves no loose electron, hole or spin in the film in at least half of the cells, though the film's own bonds may take up or give a pair of electrons. A level under 0 or over the gap lies in a band. Two of the film's atoms count as bonded up to 0.33 Å over their covalent radii's sum, unless both are Si, Ge, B or P and they share two or more N, O or C neighbours. A bond is listed as broken or made only if their distance also changes by over 0.5 Å, and a metal's contacts with metals, Si or Ge aren't listed.", "stablest_charge_at_mid-gap": {"r²SCAN": "+3", "r²SCAN+rVV10": "+3", "PBEsol": "+3", "HSE06": "+3", "DD-PBE0": "+3"}, "its_mean_energy_of_solution_eV": {"from_its_crystal": {"r²SCAN": -1.16, "r²SCAN+rVV10": -1.34, "PBEsol": -0.47}, "from_the_free_atom": {"r²SCAN": -4.65, "r²SCAN+rVV10": -5.08, "PBEsol": -5.21, "HSE06": -4.64, "DD-PBE0": -4.63}}, "references'_moments_μB": {"the_free_atom": 6.0, "an_atom_of_its_crystal": {"r²SCAN": 2.4, "r²SCAN+rVV10": 2.4, "PBEsol": 0.0}}, "mean_charge_levels_over_the_valence_edge_eV": {"r²SCAN": {"+4/+3": 0.6, "+3/+2": 2.67, "+2/0": 3.52}, "r²SCAN+rVV10": {"+4/+3": 0.6, "+3/+2": 2.66, "+2/0": 3.5}, "PBEsol": {"+4/+3": 0.77, "+3/+2": 2.4, "+2/0": 3.1}, "HSE06": {"+4/+3": 0.96, "+3/+2": 3.17, "+2/0": 4.36}, "DD-PBE0": {"+4/+3": 1.29, "+3/+2": 3.47, "+2/0": 4.62}}, "methods_agree_on": {"the_stablest_charge": true, "the_sign_from_its_crystal": true, "the_sign_from_the_free_atom": true}, "by_charge": {"0": {"mean_from_its_crystal_eV": {"r²SCAN": 1.85, "PBEsol": 2.28}, "mean_from_the_free_atom_eV": {"r²SCAN": -1.63, "r²SCAN+rVV10": -2.06, "PBEsol": -2.46, "HSE06": -1.1, "DD-PBE0": -1.13}, "r²SCAN_lowest_sites": {"cell 1": {"from_its_crystal_eV": 2.63, "film's_bonds_changed": "none", "neighbours_Å": "O 1.87, O 1.91, O 1.97, O 2.01, O 2.30", "guest's_Bader_charge_e": 0.85, "cell's_moment_μB": 2.0, "guest's_Hirshfeld_moment_μB": 2.26}, "cell 2": {"film's_bonds_changed": {"broken": {"Hf–O": 14}, "made": {"Hf–O": 15}}, "neighbours_Å": "O 1.92, O 1.95, O 1.96, O 2.07, O 2.62", "guest's_Bader_charge_e": 1.4, "cell's_moment_μB": 4.0, "guest's_Hirshfeld_moment_μB": 3.4}, "cell 3": {"film's_bonds_changed": "none", "neighbours_Å": "O 2.07, O 2.24, O 2.28, O 2.32", "guest's_Bader_charge_e": 0.8, "cell's_moment_μB": 4.0, "guest's_Hirshfeld_moment_μB": 3.86}, "cell 4": {"from_its_crystal_eV": 1.84, "film's_bonds_changed": {"broken": {"Hf–O": 1}, "made": {"Hf–O": 1}}, "neighbours_Å": "O 2.00, O 2.01, O 2.17, O 2.55", "guest's_Bader_charge_e": 0.73, "cell's_moment_μB": 4.0, "guest's_Hirshfeld_moment_μB": 3.65}}}, "+1": {"mean_from_its_crystal_eV": {"r²SCAN+rVV10": 0.46, "PBEsol": 1.28}, "mean_from_the_free_atom_eV": {"r²SCAN": -2.83, "r²SCAN+rVV10": -3.29, "PBEsol": -3.46, "HSE06": -2.54, "DD-PBE0": -2.55}, "r²SCAN_lowest_sites": {"cell 1": {"from_its_crystal_eV": 1.06, "charge_correction_in_that_eV": 0.12, "film's_bonds_changed": "none", "neighbours_Å": "O 1.89, O 1.91, O 1.93, O 1.98, O 2.35", "guest's_Bader_charge_e": 1.12, "cell's_moment_μB": 3.0, "guest's_Hirshfeld_moment_μB": 2.79}, "cell 2": {"charge_correction_in_that_eV": 0.08, "film's_bonds_changed": {"broken": {"Hf–O": 29}, "made": {"Hf–O": 35}}, "neighbours_Å": "O 1.91, O 2.02, O 2.05, O 2.07, O 2.19, O 2.32", "guest's_Bader_charge_e": 1.45, "cell's_moment_μB": 3.0, "guest's_Hirshfeld_moment_μB": 3.3}, "cell 3": {"charge_correction_in_that_eV": 0.12, "film's_bonds_changed": "none", "neighbours_Å": "O 1.99, O 2.01", "guest's_Bader_charge_e": 0.94, "cell's_moment_μB": 5.0, "guest's_Hirshfeld_moment_μB": 4.29, "highest_filled_level": {"over_the_film's_valence_edge_eV": 2.53, "share_on_the_guest": 0.72}}, "cell 4": {"from_its_crystal_eV": 0.05, "charge_correction_in_that_eV": 0.03, "film's_bonds_changed": {"broken": {"Hf–O": 17}, "made": {"Hf–O": 23}}, "neighbours_Å": "O 1.93, O 1.96, O 2.01, O 2.05, O 2.41", "guest's_Bader_charge_e": 1.44, "cell's_moment_μB": 3.0, "guest's_Hirshfeld_moment_μB": 3.5}}}, "+3": {"mean_from_its_crystal_eV": {"r²SCAN": -1.16, "r²SCAN+rVV10": -1.34}, "mean_from_the_free_atom_eV": {"r²SCAN": -4.65, "r²SCAN+rVV10": -5.08, "PBEsol": -5.21, "HSE06": -4.64, "DD-PBE0": -4.63}, "r²SCAN_lowest_sites": {"cell 1": {"from_its_crystal_eV": -0.81, "charge_correction_in_that_eV": 0.7, "film's_bonds_changed": {"broken": {"Hf–O": 6}, "made": {"Hf–O": 5}}, "neighbours_Å": "O 1.89, O 1.89, O 1.92, O 1.95, O 1.96, O 2.03", "guest's_Bader_charge_e": 1.78, "cell's_moment_μB": 3.0, "guest's_Hirshfeld_moment_μB": 2.54, "highest_filled_level": {"over_the_film's_valence_edge_eV": 0.55, "share_on_the_guest": 0.64}, "lowest_empty_level": {"over_the_film's_valence_edge_eV": 3.46, "share_on_the_guest": 0.4}}, "cell 2": {"charge_correction_in_that_eV": 0.69, "film's_bonds_changed": {"broken": {"Hf–O": 12}, "made": {"Hf–O": 14}}, "neighbours_Å": "O 1.93, O 1.93, O 1.95, O 2.04, O 2.07, O 2.12", "guest's_Bader_charge_e": 1.84, "cell's_moment_μB": 3.0, "guest's_Hirshfeld_moment_μB": 2.69, "highest_filled_level": {"over_the_film's_valence_edge_eV": 0.09, "share_on_the_guest": 0.64}, "lowest_empty_level": {"over_the_film's_valence_edge_eV": 3.25, "share_on_the_guest": 0.59}}, "cell 3": {"charge_correction_in_that_eV": 0.67, "film's_bonds_changed": {"broken": {"Hf–O": 2}, "made": {"Hf–O": 2}}, "neighbours_Å": "O 1.93, O 1.94, O 1.96, O 1.97, O 1.99, O 2.01", "guest's_Bader_charge_e": 1.82, "cell's_moment_μB": 3.0, "guest's_Hirshfeld_moment_μB": 2.6, "highest_filled_level": {"over_the_film's_valence_edge_eV": 0.29, "share_on_the_guest": 0.66}, "lowest_empty_level": {"over_the_film's_valence_edge_eV": 3.54, "share_on_the_guest": 0.47}}, "cell 4": {"from_its_crystal_eV": -2.03, "charge_correction_in_that_eV": 0.51, "film's_bonds_changed": {"broken": {"Hf–O": 35}, "made": {"Hf–O": 33}}, "neighbours_Å": "O 1.94, O 1.95, O 1.95, O 1.96, O 1.97, O 2.17", "guest's_Bader_charge_e": 1.84, "cell's_moment_μB": 3.0, "guest's_Hirshfeld_moment_μB": 2.63, "highest_filled_level": {"over_the_film's_valence_edge_eV": 0.74, "share_on_the_guest": 0.67}, "lowest_empty_level": {"over_the_film's_valence_edge_eV": 3.76, "share_on_the_guest": 0.45}}}}, "+4": {"mean_from_its_crystal_eV": {"r²SCAN+rVV10": 0.28}, "mean_from_the_free_atom_eV": {"r²SCAN": -3.02, "r²SCAN+rVV10": -3.46, "PBEsol": -4.03, "HSE06": -2.82, "DD-PBE0": -2.85}, "r²SCAN_lowest_sites": {"cell 1": {"from_its_crystal_eV": 0.81, "charge_correction_in_that_eV": 1.27, "film's_bonds_changed": {"broken": {"Hf–O": 6}, "made": {"Hf–O": 5}}, "guest's_Bader_charge_e": 1.99, "cell's_moment_μB": 2.0, "guest's_Hirshfeld_moment_μB": 1.82, "highest_filled_level": {"over_the_film's_valence_edge_eV": -0.4, "share_on_the_guest": 0.57}, "lowest_empty_level": {"over_the_film's_valence_edge_eV": 0.73, "share_on_the_guest": 0.61}}, "cell 2": {"charge_correction_in_that_eV": 1.17, "film's_bonds_changed": {"broken": {"Hf–O": 12}, "made": {"Hf–O": 14}}, "neighbours_Å": "O 1.74, O 1.77, O 1.88, O 2.03, O 2.12, O 2.33", "guest's_Bader_charge_e": 2.02, "cell's_moment_μB": 2.0, "guest's_Hirshfeld_moment_μB": 1.86, "highest_filled_level": {"over_the_film's_valence_edge_eV": -0.32, "share_on_the_guest": 0.56}, "lowest_empty_level": {"over_the_film's_valence_edge_eV": 1.08, "share_on_the_guest": 0.62}, "atoms_within_3.6_Å_of_the_guest_xyz": "O -1.30 0.98 0.60; O 1.16 0.48 1.25; O 0.58 -1.41 -1.10; O 1.28 0.99 -1.22; O -0.89 -1.46 1.25; O -1.66 -0.52 -1.55; Hf 2.94 0.43 0.16; Hf -2.68 -1.41 0.00; O 0.28 3.30 -0.19; Hf 1.02 2.72 1.77; Hf -1.90 -0.35 2.90; Hf -0.76 -2.21 -2.60; O -1.73 2.45 -1.82; Hf -1.98 2.92 0.18; Hf 2.08 -2.72 -1.02; O -0.06 -0.38 -3.55; O 3.12 -1.60 0.71"}, "cell 3": {"charge_correction_in_that_eV": 1.53, "film's_bonds_changed": {"broken": {"Hf–O": 1}}, "neighbours_Å": "O 1.72, O 1.81, O 1.90, O 1.94, O 2.00", "guest's_Bader_charge_e": 1.99, "cell's_moment_μB": 2.0, "guest's_Hirshfeld_moment_μB": 1.87, "highest_filled_level": {"over_the_film's_valence_edge_eV": -0.24, "share_on_the_guest": 0.57}, "lowest_empty_level": {"over_the_film's_valence_edge_eV": 1.13, "share_on_the_guest": 0.61}, "atoms_within_3.6_Å_of_the_guest_xyz": "O 0.63 -1.21 -1.05; O 1.24 1.30 -0.21; O -0.79 0.87 -1.49; O -1.71 -0.10 0.91; O 0.78 -0.13 1.83; Hf 0.22 -0.13 -3.03; Hf -0.05 2.87 -1.17; Hf 1.76 1.94 1.81; Hf -0.93 -0.70 2.97; O -1.37 -2.39 1.92; O 3.16 -1.30 0.42; O 0.29 3.34 0.83; Hf -2.72 -2.13 0.29; O 2.36 -0.24 -2.60; O -1.37 -3.12 -0.87"}, "cell 4": {"from_its_crystal_eV": -0.79, "charge_correction_in_that_eV": 1.01, "film's_bonds_changed": {"broken": {"Hf–O": 35}, "made": {"Hf–O": 32}}, "neighbours_Å": "O 1.77, O 1.80, O 1.86, O 1.92, O 1.93, O 2.50", "guest's_Bader_charge_e": 2.04, "cell's_moment_μB": 2.0, "guest's_Hirshfeld_moment_μB": 1.82, "highest_filled_level": {"over_the_film's_valence_edge_eV": 0.2, "share_on_the_guest": 0.56}, "lowest_empty_level": {"over_the_film's_valence_edge_eV": 1.39, "share_on_the_guest": 0.64}}}}}, "doubts": ["Some of these results are doubtful; see the notes after them."], "notes_on_the_results": {"doubts": ["At charge 0 in cell 2, in r²SCAN, r²SCAN+rVV10, PBEsol, HSE06 and DD-PBE0, an electron lies in the film, away from the guest.", "At charge 0 in cell 2, the film ends 0.40 eV lower in r²SCAN once the guest is taken out again, and that gain isn't counted.", "At charge 0, the cells' sites rank quite differently in PBEsol, HSE06 and DD-PBE0 than in r²SCAN, so the mean there is probably too high, and its levels unsure.", "At charge +1 in cell 2, in r²SCAN, r²SCAN+rVV10, PBEsol, HSE06 and DD-PBE0, an electron lies in the film, away from the guest.", "At charge +1 in cell 2, the program questions the state or energy in r²SCAN, r²SCAN+rVV10 and PBEsol (unconfirmed_state).", "At charge +1 in cell 2, the film ends 1.84 eV lower in r²SCAN once the guest is taken out again, and that gain isn't counted.", "At charge +1 in cell 4, in r²SCAN, r²SCAN+rVV10, PBEsol, HSE06 and DD-PBE0, an electron lies in the film, away from the guest.", "At charge +1 in cell 4, the state in r²SCAN, r²SCAN+rVV10, PBEsol, HSE06 and DD-PBE0 has a moment of about 3 μB, but the structure was found with 5.", "At charge +1 in cell 4, the film ends 0.17 eV lower in r²SCAN once the guest is taken out again, and that gain isn't counted.", "At charge +1, the cells' sites rank quite differently in PBEsol than in r²SCAN, so the mean there is probably too high, and its levels unsure.", "At charge +2 in cell 2, a site that was lower only by the film's own settling was passed over.", "At charge +2 in cell 2, the film ends 0.40 eV lower in r²SCAN once the guest is taken out again, and that gain isn't counted.", "At charge +2 in cell 4, the film ends 0.17 eV lower in r²SCAN once the guest is taken out again, and that gain isn't counted.", "At charge +3 in cell 2, a site that was lower only by the film's own settling was passed over.", "At charge +4 in cell 2, a site that was lower only by the film's own settling was passed over."]}, "run_times": ["the guest's starting places, by geometry alone, 4 runs: 5 to 6 s each on 4 vCPUs (AMD EPYC 9755).", "relaxations with a learned potential, and not DFT, 40 runs (109 atoms): 4 to 15 s each on one shared H100.", "relaxations at each charge, in r²SCAN at the searches' cutoff, in our DFT code, 4 runs (109 atoms): 273 to 396 s each on one H100.", "relaxations at each charge, in r²SCAN at the searches' cutoff, in our DFT code, 16 runs (109 atoms): 990 to 4,147 s each on 4 vCPUs (AMD EPYC 9755).", "relaxations of the film with the guest taken out, in r²SCAN at the searches' cutoff, in our DFT code, 15 runs (108 atoms): 173 to 1,121 s each on 4 vCPUs (AMD EPYC 9755).", "single points in r²SCAN, with the search for lower states, in our DFT code, 14 runs (108 atoms): 120 to 745 s each on 8 vCPUs (AMD EPYC 9755).", "single points in r²SCAN, then r²SCAN+rVV10, then PBEsol, with the search for lower states, in our DFT code, 24 runs (108 to 109 atoms): 116 to 850 s each on 8 vCPUs (AMD EPYC, AMD EPYC 9755).", "single points in HSE06, then DD-PBE0, with the search for lower states, in our DFT code, 4 runs (108 atoms): 16 to 25 s each on one H200.", "single points in HSE06, then DD-PBE0, with the search for lower states, in our DFT code, 17 runs (109 atoms): 30 to 57 s each on one H100.", "single points in HSE06, then DD-PBE0, with the search for lower states, in our DFT code, 3 runs (109 atoms): 1,587 to 1,788 s each on 16 vCPUs (AMD EPYC 9755, Intel Xeon 6975P-C).", "the free atom in r²SCAN, in our DFT code (1 atoms): 26 s on 8 vCPUs (AMD EPYC).", "the free atom in r²SCAN+rVV10, in our DFT code (1 atoms): 35 s on 8 vCPUs (AMD EPYC).", "the free atom in PBEsol, in our DFT code (1 atoms): 19 s on 8 vCPUs (AMD EPYC).", "the free atom in HSE06, in our DFT code (1 atoms): 29 s on 8 vCPUs (AMD EPYC).", "the free atom in DD-PBE0, in our DFT code (1 atoms): 36 s on 8 vCPUs (AMD EPYC 9755).", "the guest's own crystal, relaxed in r²SCAN, in our DFT code (2 atoms): 11 s on 8 vCPUs (AMD EPYC).", "the guest's own crystal, relaxed in r²SCAN+rVV10, in our DFT code (2 atoms): 11 s on 8 vCPUs (AMD EPYC).", "the guest's own crystal, relaxed in PBEsol, in our DFT code (2 atoms): 16 s on 8 vCPUs (AMD EPYC)."]}